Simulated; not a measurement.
{"formula": "BiVO4", "space_group": "I4_1/a", "property": "point defect", "of": {"defect": "Bi on V's site"}, "method": {"name": "r²SCAN supercell at one k-point, searched from several starting structures in PBEsol, relaxed in VASP, given its energies by single points in our DFT code, corrected for its size, and set against HSE06's band edges", "program": "VASP 6.6.1 for the supercells' structures, with our DFT code for their energies, our DFT code for the band edges and the permittivity, and pydefect 0.10.1 for the correction", "known_error": "This sort of defect wasn't checked systematically, but donors' levels deeper than 0.1 eV were 0.4 eV from measured ones on average, and anion vacancies' 0.6 eV; formation energies were 0.5 eV off for Schottky and Frenkel pairs, nearly all in halides, and a like calculation of neutral oxygen vacancies was 0.8 eV off. All those tests but the oxygen vacancies' had VASP's energies for the supercells, and not our DFT code's. The cells weren't relaxed again in our DFT code, which would usually change the energies only slightly. A capture's relaxation and emission peak are more sensitive to that."}, "notes": ["Charges from +2 to −2 were calculated, in a supercell of 60 atoms whose images lie 10.0 Å apart. There, at one mean-value k-point, away from Γ, VASP relaxed 15 defect structures with PBEsol, and then, with r²SCAN, the best at each charge that the defect held. A relaxation stops, often at its first step in the second functional, once it is predicted to gain under 4 meV more in the first or 8 meV in the second, and that gain is counted. One that runs out of steps may have up to 50 meV left. The size correction (after Kumagai and Oba) uses a static permittivity of 67 to 90 by axis.", "An electron that might trap itself beside it wasn't sought. Only the nearest neighbours are listed, so longer bonds may be left out. In such a compound of Bi and V, HSE06's gap may be too wide as well as too narrow, and the levels' depths err with it. The edges' error also passes into the formation energies of charged states, and of those with a shallow or localised carrier.", "The remaining notes are on the crystal's structure and ground state.", "With spin–orbit coupling a gap in r²SCAN is usually too narrow, so it needn't be nearer the real one than the gap without."], "caution": "Some of these results are doubtful; see the notes after them.", "values": {"host_band_gap_eV": 3.29, "stable_charges": [0, -2], "further_charges_may_be_stable": true, "transition_levels": [{"charges": "0/-2", "above_valence_band_eV": 1.63, "below_conduction_band_eV": 1.66}], "formation_energy_with_fermi_level_at_valence_band_top_eV": {"+2": null, "0": 1.96, "-1": 3.69, "-2": 5.22}, "formation_energy_with_fermi_level_in_mid_gap_eV": 1.93, "growth_for_these_energies": {"favours_the_defect": "most", "chemical_potentials_from_elements_at_0_K_eV": {"Bi": -1.64, "V": -6.66}, "in_equilibrium_with": ["O₂ gas at 1000 K and 1 bar", "solid Bi₄V₂O₁₁ from the Materials Project"]}, "opposite_growth": {"chemical_potentials_from_elements_at_0_K_eV": {"Bi": -0.92, "V": -3.98}, "in_equilibrium_with": ["solid V₉O₁₇", "solid V₆O₁₃ from the Materials Project"], "adds_to_formation_energy_eV": 1.96}, "capture_of_a_carrier": {"charge_before": -1, "captures": "hole", "zero_phonon_line_eV": 1.73, "relaxation_energy_eV": 0.73, "mean_phonon_energy_meV": 67, "huang_rhys_factor": 10.9, "classical_barrier_to_nonradiative_capture_eV": 0.34, "emission_peak_if_radiative_eV": 1.0, "emission_width_at_300_K_eV": 0.56}}, "structure": {"origin_choice": 2, "cell": {"a": 5.121, "c": 11.621}, "sites": [["Bi", "4a", 0, 0.25, 0.125], ["V", "4b", 0, 0.25, 0.625], ["O", "16f", 0.1391, 0.0011, 0.7037]], "relaxed_in": "r²SCAN", "starting_structure": "a measured one from the Crystallography Open Database"}, "ground_state": {"method": "r²SCAN", "program": "our DFT code", "energy_above_hull_meV_per_atom": 0, "magnetic_order": "none"}, "notes_on_the_results": {"notes": ["Aligned by the mean electrostatic potential, HSE06's valence-band top lies 0.46 eV below r²SCAN's, and its conduction-band bottom 0.42 eV above r²SCAN's, whose gap is 2.41 eV with the supercell's settings. These values leave out spin–orbit coupling, which narrows the ground state's gap by 0.14 eV. Unless it is said below, a deep level stays put while those edges move, so its depth changes by that edge's shift.", "The formation energies and levels are from single points in our DFT code with r²SCAN, at the same k-point, on the structures that VASP relaxed: the perfect cell's and the defect's at charges of +2, +1, 0, −1 and −2. The elements' energies are our DFT code's too, as the chemical potentials are. The structures, the spins, the orbitals that decide which states count and the relaxation that follows a capture are VASP's. So are r²SCAN's own gap and band edges above.", "The level (0/−2) takes more than one electron at once, but there the charge −1 lies 0.10 eV higher, so near that a negative U isn't shown. It isn't known whether the defect can turn positive.", "At a charge of 0, it has 4 O at 2.02 Å, where V had 4 O at 1.72 Å. At a charge of −2, it has 4 O at 2.17 to 2.24 Å, where V had 4 O at 1.72 Å.", "At a charge of +2 it or the atoms near it can rearrange, but the best such structure that was found didn't come out stable: it has 6 O at 1.97 to 2.26 Å, where V had 4 O at 1.72 Å, and lies 0.6 Å off the site, and one O atom has moved 1.1 Å off its site.", "At a charge of −1 the defect can capture a hole from the valence-band top, which frees 1.73 eV. The atoms then move, by 1.5 amu^½ Å in mass-weighted distance, and give 0.73 eV to phonons, so the emission peaks at 1.00 eV. Of that relaxation, 0.26 eV is the correction for the cell's size, mostly for the ions' polarisation beyond it. The motion and its forces are only those within the cell. By the forces that set off that motion, the phonons' mean energy is 67 meV, and so the Huang–Rhys factor is 11. That makes the band 0.52 eV wide at half its height in the cold, and 0.56 eV at 300 K. The two states' parabolas cross 0.34 eV up, which is the classical barrier to capture without light. Any error in HSE06's gap passes into these energies. This capture is at the level (0/−1), 1.73 eV above the valence-band top and 1.56 eV below the conduction-band bottom. That isn't among the levels above, since the state at a charge of −1 misses being stable by 0.10 eV where it comes nearest. In that state, with one unpaired electron and 83% of the atoms' spin on four O and one Bi, it has 4 O at 2.11 Å, where V had 4 O at 1.72 Å. Stiff modes rule the phonons' mean energy, so the Huang–Rhys factor is a lower bound. In our tests in GaN, this method's emission peaks were 0.15 to 0.9 eV too low.", "With the Fermi level at the valence-band top, the formation energy is 3.33 eV at a charge of +1. By these runs that charge is never stable, and in a larger cell the defect may not keep it.", "O₂ is taken as no richer than at 1000 K and 1 bar, and all else is at 0 K. With the Fermi level less than 0.68 eV below the conduction-band bottom its energy is below zero, so it would form until it had pushed the Fermi level back.", "With two or more holes, this defect may have a lower structure than the search found, since the atoms around it can then bond or move in more ways than were tried. So the values that this is likeliest to change aren't given, and the others are for the structures that were found.", "The remaining notes are on the crystal's structure and ground state.", "The crystal's relaxation began in space group C2/c with 12 atoms in the primitive cell, and ended within 0.03 Å of the higher symmetry of space group I4_1/a.", "Without spin–orbit coupling, a wide gap in r²SCAN of an oxide of Bi is typically within about 10% of the measured edge of absorption."]}, "run_times": {"this_property": ["Our DFT code, r²SCAN single point, 7 runs: from 6 s (12 atoms, 75 k-points) to 1.9 min (60 atoms, 1 k-point, spin-polarised, charged cell) on 4 vCPUs, summing to 5.5 min.", "Our DFT code, HSE06 single point with band energies (12 atoms, 75 k-points, bands at 5 k-points): 73 s on 16 vCPUs (AMD EPYC).", "Our DFT code, r²SCAN single point with band energies (12 atoms, 128 k-points, bands at 4 k-points): 7 s on 4 vCPUs (AMD EPYC).", "Our DFT code, r²SCAN DFPT Γ-point phonons, permittivity and Born charges with their ground state (12 atoms, 128 k-points, further k-points of its own for the field's response): 29 s on 16 vCPUs (AMD EPYC).", "Our DFT code, r²SCAN DFPT Γ-point phonons with their ground state (12 atoms, 432 k-points): 52 s on 16 vCPUs (Intel Xeon).", "pydefect, finite-size charge corrections, 19 runs: 2 to 3 s each on 4 vCPUs (Intel Xeon), summing to 39 s.", "Its runs, timed or not, include those on the perfect crystal, and any on an element, but not those behind its hull of competing phases."]}}